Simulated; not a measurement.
{"formula": "BaZrS3", "space_group": "Pnma", "property": "cell", "units": {"volume": "Å³ per atom", "a": "Å", "b": "Å", "c": "Å"}, "notes": ["A calculated cell leaves out zero-point and thermal expansion, unless its method names them.", "The starting structure is a calculated one from the Materials Project, with 20 atoms in the primitive cell.", "A method without structure_from relaxed the crystal itself. Its time sums all of its runs on this crystal, with any search of magnetic orders. A method with structure_from starts from that ground state, whose runs its time leaves out, and so does one with relaxed_again_from, which then relaxes the crystal by its own method. Runs on elements and free atoms, which many crystals share, are mostly left out too. Machines differ, so like runs' times can differ severalfold. K-points are counted before symmetry."], "calculated": {"the local density approximation": [{"method": "LDA", "program": "our DFT code", "values": {"volume": 23.68, "a": 7.023, "b": 9.836, "c": 6.855}, "vCPU_hours": 0.33, "longest_run": "Our DFT code, LDA single point (20 atoms, 128 k-points): 50 s on 4 vCPUs (Intel Xeon)"}], "GGAs": [{"method": "BLYP", "program": "our DFT code", "values": {"volume": 26.49, "a": 7.28, "b": 10.177, "c": 7.15}, "vCPU_hours": 0.21, "longest_run": "Our DFT code, BLYP single point (20 atoms, 72 k-points): 43 s on 4 vCPUs (Intel Xeon)"}, {"method": "PBE", "program": "VASP 6.6.1", "values": {"volume": 25.29, "a": 7.166, "b": 10.036, "c": 7.034}}, {"method": "PBE", "program": "our DFT code", "values": {"volume": 25.26, "a": 7.162, "b": 10.032, "c": 7.03}, "vCPU_hours": 0.25, "longest_run": "Our DFT code, PBE single point (20 atoms, 72 k-points): 48 s on 4 vCPUs (Intel Xeon)"}, {"method": "PBEsol", "program": "our DFT code", "values": {"volume": 24.26, "a": 7.072, "b": 9.911, "c": 6.923}, "vCPU_hours": 0.34, "longest_run": "Our DFT code, PBEsol single point (20 atoms, 128 k-points): 54 s on 4 vCPUs (Intel Xeon)"}, {"method": "PBEsol", "program": "VASP 6.6.1", "values": {"volume": 24.28, "a": 7.074, "b": 9.911, "c": 6.927}}, {"method": "revPBE", "program": "our DFT code", "values": {"volume": 25.8, "a": 7.211, "b": 10.098, "c": 7.087}, "vCPU_hours": 0.17, "longest_run": "Our DFT code, revPBE relaxation (20 atoms, 24 k-points, 5 steps): 47 s on 4 vCPUs (Intel Xeon)"}, {"method": "RPBE", "program": "our DFT code", "values": {"volume": 26.01, "a": 7.229, "b": 10.123, "c": 7.108}, "vCPU_hours": 0.23, "longest_run": "Our DFT code, RPBE relaxation (20 atoms, 24 k-points, 5 steps): 48 s on 4 vCPUs (Intel Xeon)"}], "GGAs with dispersion forces": [{"method": "BEEF-vdW", "program": "VASP 6.6.1", "values": {"volume": 25.48, "a": 7.162, "b": 10.068, "c": 7.068}}, {"method": "optB86b-vdW", "program": "VASP 6.6.1", "values": {"volume": 24.72, "a": 7.102, "b": 9.974, "c": 6.981}}, {"method": "optB88-vdW", "program": "VASP 6.6.1", "values": {"volume": 25.06, "a": 7.127, "b": 10.018, "c": 7.019}}, {"method": "PBE+D3", "program": "our DFT code", "values": {"volume": 24.5, "a": 7.082, "b": 9.945, "c": 6.956}, "vCPU_hours": 0.2, "longest_run": "Our DFT code, PBE+D3 single point (20 atoms, 90 k-points): 45 s on 4 vCPUs (Intel Xeon)"}, {"method": "rev-vdW-DF2", "program": "VASP 6.6.1", "values": {"volume": 24.78, "a": 7.108, "b": 9.98, "c": 6.986}}, {"method": "revPBE+D3", "program": "our DFT code", "values": {"volume": 24.32, "a": 7.058, "b": 9.932, "c": 6.94}, "vCPU_hours": 0.18, "longest_run": "Our DFT code, revPBE+D3 relaxation (20 atoms, 24 k-points, 5 steps): 45 s on 4 vCPUs (Intel Xeon)"}, {"method": "rVV10", "program": "VASP 6.6.1", "values": {"volume": 25.48, "a": 7.169, "b": 10.069, "c": 7.058}}, {"method": "vdW-DF-cx", "program": "VASP 6.6.1", "values": {"volume": 24.45, "a": 7.078, "b": 9.942, "c": 6.948}}, {"method": "vdW-DF2", "program": "VASP 6.6.1", "values": {"volume": 26.73, "a": 7.285, "b": 10.221, "c": 7.18}}, {"method": "vdW-DF3-opt2", "program": "VASP 6.6.1", "values": {"volume": 24.65, "a": 7.097, "b": 9.972, "c": 6.967}}], "meta-GGAs": [{"method": "LAK", "program": "VASP 6.6.1", "values": {"volume": 25.84, "a": 7.208, "b": 10.115, "c": 7.089}}, {"method": "MS2", "program": "VASP 6.6.1", "values": {"volume": 25.01, "a": 7.132, "b": 10.006, "c": 7.009}}, {"method": "revTPSS", "program": "VASP 6.6.1", "values": {"volume": 25.03, "a": 7.135, "b": 10.016, "c": 7.003}}, {"method": "r²SCAN", "program": "our DFT code", "values": {"volume": 25.15, "a": 7.129, "b": 10.025, "c": 7.039}, "vCPU_hours": 0.21, "longest_run": "Our DFT code, r²SCAN single point (20 atoms, 24 k-points, spin-polarised): 30 s on 4 vCPUs (Intel Xeon Platinum 8488C)"}, {"method": "r²SCAN", "program": "VASP 6.6.1", "values": {"volume": 25.16, "a": 7.136, "b": 10.028, "c": 7.031}}, {"method": "r²SCAN", "program": "ABINIT 10.8.3", "values": {"volume": 25.26, "a": 7.14, "b": 10.044, "c": 7.043}}, {"method": "r²SCAN+D3", "program": "our DFT code", "values": {"volume": 24.81, "a": 7.095, "b": 9.984, "c": 7.004}, "vCPU_hours": 0.37, "longest_run": "Our DFT code, r²SCAN+D3 single point (20 atoms, 90 k-points): 46 s on 4 vCPUs (Intel Xeon)"}, {"method": "r²SCAN+D4", "program": "our DFT code", "values": {"volume": 24.95, "a": 7.11, "b": 10.001, "c": 7.019}, "vCPU_hours": 0.21, "longest_run": "Our DFT code, r²SCAN+D4 single point (20 atoms, 72 k-points): 58 s on 4 vCPUs (Intel Xeon)"}, {"method": "r²SCAN+rVV10", "program": "our DFT code", "values": {"volume": 24.86, "a": 7.098, "b": 9.993, "c": 7.011}, "vCPU_hours": 0.25, "longest_run": "Our DFT code, r²SCAN+rVV10 single point (20 atoms, 24 k-points, spin-polarised): 24 s on 4 vCPUs (AMD EPYC)"}, {"method": "r²SCAN-L", "program": "VASP 6.6.1", "values": {"volume": 24.99, "a": 7.126, "b": 10.004, "c": 7.011}}, {"method": "SCAN", "program": "VASP 6.6.1", "values": {"volume": 25.09, "a": 7.133, "b": 10.024, "c": 7.018}}], "hybrid functionals": [{"method": "B3LYP", "program": "our DFT code", "values": {"volume": 25.95, "a": 7.22, "b": 10.117, "c": 7.104}, "vCPU_hours": 0.89, "longest_run": "Our DFT code, B3LYP relaxation (20 atoms, 18 k-points, 4 steps): 79 s on 16 vCPUs (AMD EPYC)"}, {"method": "HSE06", "program": "our DFT code", "values": {"volume": 24.91, "a": 7.116, "b": 9.989, "c": 7.007}, "vCPU_hours": 0.9, "longest_run": "Our DFT code, HSE06 relaxation (20 atoms, 18 k-points, 4 steps): 77 s on 16 vCPUs (AMD EPYC)"}, {"method": "HSE06", "program": "VASP 6.6.1", "values": {"volume": 24.91, "a": 7.119, "b": 9.988, "c": 7.006}}, {"method": "HSE06+D3", "program": "our DFT code", "values": {"volume": 23.96, "a": 7.025, "b": 9.88, "c": 6.905}, "vCPU_hours": 1.1, "longest_run": "Our DFT code, HSE06+D3 relaxation (20 atoms, 18 k-points, 5 steps): 1.9 min on 16 vCPUs (Intel Xeon)"}, {"method": "HSEsol", "program": "our DFT code", "values": {"volume": 24.28, "a": 7.056, "b": 9.911, "c": 6.944}, "vCPU_hours": 4.1, "longest_run": "Our DFT code, HSEsol relaxation (20 atoms, 18 k-points, 5 steps): 7.0 min on 16 vCPUs (AMD EPYC)"}, {"method": "PBE0", "program": "our DFT code", "values": {"volume": 24.89, "a": 7.114, "b": 9.988, "c": 7.005}, "vCPU_hours": 1.3, "longest_run": "Our DFT code, PBE0 relaxation (20 atoms, 18 k-points, 4 steps): 2.1 min on 16 vCPUs (Intel Xeon)"}, {"method": "r²SCAN0", "program": "our DFT code", "values": {"volume": 24.93, "a": 7.102, "b": 9.998, "c": 7.021}, "vCPU_hours": 1.7, "longest_run": "Our DFT code, r²SCAN0 single point with band energies (20 atoms, 32 k-points, bands at 4 k-points): 1.8 min on 32 vCPUs (AMD EPYC)"}, {"method": "r²SCANh", "program": "our DFT code", "values": {"volume": 25.06, "a": 7.121, "b": 10.015, "c": 7.029}, "vCPU_hours": 0.75, "longest_run": "Our DFT code, r²SCANh relaxation (20 atoms, 18 k-points, 3 steps): 41 s on 16 vCPUs (AMD EPYC)"}]}, "without_a_value": [{"methods": ["AM05 in VASP"], "why": "It gave no result. The electrons did not reach self-consistency."}, {"methods": ["OFR2 in VASP"], "why": "Our set-up doesn't run it."}]}